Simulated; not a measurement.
{"formula": "LaMnGe3", "space_group": "I4mm", "property": "orbital make-up of the electronic states", "method": {"name": "r²SCAN, with Löwdin's projections of the states", "program": "our DFT code", "known_error": "In our tests on 61 crystals, our DFT code and VASP agreed within 0.05 eV on a centre and 1 point on a share nine times in ten, but another choice of orbitals often changes a share by 10 to 60% of itself, and typically moves a centre by 0.1 eV, or by 0.3 for an early metal's d and 0.7 for a metal's p."}, "notes": ["Our DFT code projects the states on free atoms' orbitals, made orthogonal by Löwdin's method, and our own script averages over energy, so counts and shares are approximate.", "A shell's centre is the mean energy of the middle 80% of its filled states, over all its element's atoms, and its marks are the means around their 10% and 90% points. Its count includes its share of the bonds, so a formally empty shell has one too.", "Energies are from the Fermi level, and states are counted down to −12 eV, or −17 for La 5d, Ge 4s and Ge 4p. A shell may have gaps between its marks, so its centre is a mean and needn't be a level. Weight in a distant band can pull a mark far out, and the centre too.", "Densities of states are of both spins, and are converged to about 5%, except beside narrow peaks and in dips. Those at the Fermi level are averaged over about 0.1 eV, so beside a steep edge they take in its tail.", "The rest of the states lies in shells that aren't named, such as most elements' outer s, or in no orbital, as between the atoms. Most metals' empty p shells aren't projected on, so their neighbours' counts and shares take in part of that weight.", "The d shell of La is wide enough to take in part of the neighbours' states, so its weight in the filled states and at the Fermi level can be too high.", "The f shell of La is empty in the free atom, so its count is mixed in from other states, and its weight in the filled states and at the Fermi level depends much on the projection.", "The remaining notes are on the crystal's structure and ground state.", "A non-collinear magnetic order, of which none was calculated, may be lower.", "r²SCAN can give a metal moments that are too large, or that the real one lacks, and can choose the wrong order."], "caution": "The crystal's structure or ground state is in some doubt; see the notes after the results.", "structure": {"cell": {"a": 4.496, "c": 9.972}, "sites": [["La", "2a", 0, 0, 0], ["Mn", "2a", 0, 0, 0.3334], ["Ge", "2a", 0, 0, 0.5737], ["Ge", "4b", 0, 0.5, 0.2359]], "relaxed_in": "r²SCAN", "starting_structure": "a calculated one from the Alexandria database"}, "values": {"filled_shells": {"La 5d": {"electrons_per_atom": 2.1, "centre_eV": -2.98, "lower_mark_eV": -8.7, "upper_mark_eV": -0.5}, "La 4f": {"electrons_per_atom": 0.2, "centre_eV": -1.57, "lower_mark_eV": -5.4, "upper_mark_eV": -0.2}, "Mn 3d": {"electrons_per_atom": 5.8, "centre_eV": -2.52, "lower_mark_eV": -4.1, "upper_mark_eV": -0.6}, "Ge 4s": {"electrons_per_atom": 1.5, "centre_eV": -8.46, "lower_mark_eV": -11.0, "upper_mark_eV": -3.8}, "Ge 4p": {"electrons_per_atom": 2.7, "centre_eV": -3.05, "lower_mark_eV": -7.2, "upper_mark_eV": -0.8}}, "states_at_the_fermi_level_per_eV_per_atom": 0.46, "mean_states_per_eV_per_atom_in_ranges_from_the_fermi_level": {"−1.5 to 0 eV": 0.54, "−0.3 to 0 eV": 0.61, "0 to 0.3 eV": 0.46, "0 to 1.5 eV": 0.56}, "shares_at_the_fermi_level_percent": {"Ge 4p": 35, "Mn 3d": 35, "La 5d": 14, "Ge 4s": 6, "La 4f": 4, "the rest": 5}, "states_at_the_fermi_level_per_eV_per_atom_of_its_element": {"La 5d": 0.32, "La 4f": 0.099, "Mn 3d": 0.79, "Ge 4s": 0.045, "Ge 4p": 0.27}}, "ground_state": {"method": "r²SCAN", "program": "our DFT code", "energy_above_hull_meV_per_atom": 115, "magnetic_order": "antiferromagnetic", "kind_of_order_is_decided_in_this_method": false}, "notes_on_the_results": {"notes": ["Within 1.5 eV of the Fermi level the density of states, per eV and atom and averaged over about 0.1 eV, is highest (0.75) at the upper end of that range. Within 1.5 eV of the Fermi level it is lowest (0.37) at +0.10 eV.", "The remaining notes are on the crystal's structure and ground state.", "Another structure of this formula, one built by analogy with a form of LaCrGe₃, in space group P6_3/mmc, lies 65 meV per atom below the crystal.", "The magnetic order is undecided, since the lowest states are too close to rank with confidence.", "In its magnetic order, a distortion strains the crystal by up to 0.7% and shifts atoms by up to 0.07 Å, which is averaged out in the structure that is given."]}, "run_times": {"this_property": ["Our DFT code, r²SCAN single point with density of states (20 atoms, 9×9×9 k-mesh, 16×16×16 k-mesh for the density of states, spin-polarised): 45 min on 16 vCPUs (AMD EPYC)."]}}